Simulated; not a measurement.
{"formula": "CeZn3", "space_group": "Pnma", "property": "relaxed structure and formation energy", "method": {"name": "r²SCAN", "program": "dft", "known_error": "On alloys and other crystals with few anions or none in our tests, it missed measured formation enthalpies by 0.05 eV per atom and volumes by 1.5% on average."}, "notes": ["The hull is built from a list of measured and predicted phases of these elements, in the same method. Most of those were relaxed by a learned potential and then loosely by DFT, which in a few left the potential's cell as it was.", "The states at the Fermi level are averaged over about 0.1 eV.", "A label such as Zn1 counts that element's sites, in the structure's order.", "The formation energy is relative to fcc Ce and hcp Zn.", "r²SCAN leaves the 4f electron of trivalent Ce at the Fermi level, which can make an insulator a metal. A partly filled 4f shell has several states in r²SCAN, and a calculation can end in one that is up to 0.1 eV per atom above the lowest.", "r²SCAN can give a metal moments that are too large, or that the real one lacks, and can choose the wrong order.", "The moment on Ce is the spin alone, without the orbital moment, which opposes the spin and is usually larger."], "structure": {"cell": {"a": 6.559, "b": 4.57, "c": 10.289}, "sites": [["Ce", "4c", 0.2417, 0.25, 0.1516], ["Zn", "4c", 0.0704, 0.25, 0.8627], ["Zn", "4c", 0.2592, 0.25, 0.4531], ["Zn", "4c", 0.4498, 0.25, 0.8773]], "relaxed_in": "r²SCAN", "before_relaxation": {"source": "a calculated one from the Materials Project", "space_group": "Pnma", "cell": {"a": 6.532, "b": 4.482, "c": 10.14}, "sites": [["Ce", "4c", 0.2296, 0.25, 0.1537], ["Zn", "4c", 0.0789, 0.25, 0.8587], ["Zn", "4c", 0.2672, 0.25, 0.4548], ["Zn", "4c", 0.4571, 0.25, 0.8829]]}}, "values": {"formation_energy_eV_per_atom": -0.332, "energy_above_hull_meV_per_atom": 6, "cohesive_energy_eV_per_atom": 2.43, "band_gap_eV": 0.0, "states_at_fermi_level_per_eV_per_atom": 0.94, "unenhanced_sommerfeld_coefficient_mJ_per_K2_per_mol_of_atoms": 2.2, "density_g_per_cm3": 7.24, "volume_Å3_per_atom": 19.27, "magnetic_order": "antiferromagnetic", "kind_of_order_is_decided_in_this_method": true, "net_moment_μB_per_formula_unit": 0.0, "dimensions_of_bonding": 3, "is_polar": false, "nearest_neighbours_Å": {"Zn–Zn": 2.49, "Ce–Zn": 3.06}, "neighbours": {"Ce": "15 Zn at 3.06 to 3.56 Å and 2 Ce at 3.85 Å", "Zn1": "5 Zn at 2.49 to 2.79 Å and 5 Ce (2 at 3.07, 1 at 3.18 and 2 at 3.38 Å)", "Zn2": "6 Zn at 2.68 to 2.79 Å and 5 Ce at 3.06 to 3.56 Å", "Zn3": "5 Zn at 2.49 to 2.78 Å and 5 Ce (2 at 3.07, 1 at 3.13 and 2 at 3.49 Å) [2 more Zn at 3.47 Å]"}, "lowest_mixture_of_other_formulas": [{"formula": "CeZn4", "space_group": "Cmcm", "share_of_atoms": 0.625, "formation_energy_eV_per_atom": -0.331, "structure_is_by_analogy": true}, {"formula": "CeZn2", "space_group": "Imma", "share_of_atoms": 0.375, "formation_energy_eV_per_atom": -0.351, "structure_is_from": "the Materials Project"}], "energy_above_that_mixture_meV_per_atom": 6}, "notes_on_the_results": {"notes": ["DFT reaches this structure both by itself and after a learned potential has taken the relaxation's first steps. No distortion of lower symmetry was looked for, except any that an order of spins or orbitals brings, so the crystal may be unstable against one.", "Another structure of this formula, one from the Materials Project in space group Cmcm, lies 1 meV per atom above the crystal, which counts as a tie, and has nearly the same volume.", "The relaxed crystal is itself among the listed phases, one from the Materials Project, and the Materials Project or the COD lists a sample in its space group."]}, "run_times": {"relaxation_and_ground_state": ["r²SCAN single point, 3 runs (16 atoms): from 58 s (140 k-points, light settings) to 2.3 min (36 k-points, spin-polarised) on 4 vCPUs (AMD EPYC), summing to 5.4 min.", "r²SCAN single point, 13 runs (spin-polarised, light settings): from 66 s (16 atoms, 144 k-points) to 10 min (32 atoms, 84 k-points) on 16 vCPUs (AMD EPYC), summing to 39 min.", "r²SCAN relaxation, 8 runs (spin-polarised): from 2.0 min (16 atoms, 48 k-points, 4 steps) to 30 min (16 atoms, 288 k-points, 4 steps) on 16 vCPUs (AMD EPYC), summing to 76 min.", "r²SCAN single point with band energies (32 atoms, 144 k-points, bands at 127 k-points, spin-polarised): 11 min on 16 vCPUs (AMD EPYC).", "Together these used 34 vCPU-hours."]}}